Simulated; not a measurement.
{"formula": "Mg30NiVO32", "space_group": "P4/mmm", "property": "effective masses", "method": {"name": "r²SCAN+U without spin–orbit coupling or phonons, as the bare bands' conductivity masses, averaged over each edge's carriers at 300 K", "program": "The DFT code and BoltzTraP2 26.3.1"}, "notes": ["A carrier's mass is the harmonic mean over directions.", "The distance to the next band is the least at one k-point, among the states within 0.1 eV of the edge.", "A density-of-states mass is that of one band with both spins which would hold as many carriers.", "The moments are held in their order, which a real crystal may have lost at 300 K. Another order, even of nearly the same energy, can halve or double a heavy mass.", "Values are capped at 50 mₑ. A heavier mass is only rough, and the interpolation's noise can make it far too light.", "The calculated cell is nearly 32 copies of a smaller one. That folds the bands, so the next band can be the same one, brought from another wavevector.", "These masses can depend strongly on the U, and with the same U two codes differed by a quarter in one of our tests. Real carriers in such a crystal may hop as small polarons, which are left out.", "The remaining notes are on the crystal's structure and ground state.", "In our tests on oxides, the gap in r²SCAN with a U missed measured ones by 0.5 eV on average, and was about as often too wide as too narrow.", "r²SCAN+U can choose the wrong magnetic order, or give one to a crystal that really has none."], "caution": "Some of these results are doubtful; see the notes after them.", "values": {"electron_mass_mₑ": 11, "electron_masses_by_direction_mₑ": {"in the ab plane": "over 50", "along c": 3.9}, "electron_density_of_states_mass_mₑ": 8.3, "effective_density_of_conduction_states_at_300_K_per_cm3": 6e+20, "distance_to_the_next_conduction_band_of_its_spin_eV": 0.01, "distance_to_the_conduction_bottom_of_the_other_spin_eV": 0.82, "hole_mass_mₑ": "over 50", "hole_masses_by_direction_mₑ": {"in the ab plane": "over 50", "along c": 40}, "hole_density_of_states_mass_mₑ": 20, "effective_density_of_valence_states_at_300_K_per_cm3": 2.3e+21, "distance_to_the_next_valence_band_of_its_spin_eV": 0.0, "distance_to_the_valence_top_of_the_other_spin_eV": "over 3"}, "structure": {"cell": {"a": 8.417, "c": 8.418}, "sites": [["Mg", "1a", 0, 0, 0], ["Mg", "1b", 0, 0, 0.5], ["Mg", "2e", 0, 0.5, 0.5], ["Mg", "2f", 0, 0.5, 0], ["Mg", "4j", 0.2506, 0.2506, 0], ["Mg", "4k", 0.2497, 0.2497, 0.5], ["Mg", "8s", 0.2501, 0, 0.2499], ["Mg", "8t", 0.2501, 0.5, 0.2491], ["Ni", "1c", 0.5, 0.5, 0], ["V", "1d", 0.5, 0.5, 0.5], ["O", "2g", 0, 0, 0.2498], ["O", "2h", 0.5, 0.5, 0.2465], ["O", "4i", 0, 0.5, 0.2493], ["O", "4l", 0.25, 0, 0], ["O", "4m", 0.2496, 0, 0.5], ["O", "4n", 0.2485, 0.5, 0], ["O", "4o", 0.2455, 0.5, 0.5], ["O", "8r", 0.2504, 0.2504, 0.25]], "relaxed_in": "r²SCAN+U (U = 2.4 eV on Ni and 1 eV on V)", "starting_structure": "a calculated one from the Materials Project"}, "ground_state": {"method": "r²SCAN+U", "program": "dft", "energy_above_hull_meV_per_atom": 16, "magnetic_order": "ferromagnetic", "kind_of_order_is_decided_in_this_method": false}, "notes_on_the_results": {"notes": ["Electrons: 87 mₑ in the ab plane and 3.91 along c, with a harmonic mean of 10.8. Their density-of-states mass, that of one band with both spins which would hold as many carriers as all their valleys do, is 8.31 mₑ. At the edge's own wavevector, the next band of its spin lies 0.03 eV higher. Among the states within 0.1 eV of the edge, that vertical distance falls to about 0.01 eV. The other spin's edge lies about 0.82 eV higher.", "Holes: 320 mₑ in the ab plane and 39.5 along c, with a harmonic mean of 95. Their density-of-states mass, that of one band with both spins which would hold as many carriers as all their valleys do, is 20.2 mₑ. At the edge's own wavevector, the next band of its spin lies 0.01 eV lower. Among the states within 0.1 eV of the edge, that vertical distance falls to zero. The other spin's edge lies about 3.02 eV lower.", "The remaining notes are on the crystal's structure and ground state.", "The lowest calculated mixture of competing phases rests on the fitted energy of Ni, with which that metal's compounds are usually off by 0.1 eV for each of its atoms, and seldom by over 0.3. Alloys and other metal-rich compounds of Ni are left out in r²SCAN+U, and one of them might lower the mixture.", "The magnetic order is undecided, since the lowest states are too close to rank with confidence."], "on_the_method": {"known_error": "We have no test on magnets or on bands as narrow as its electrons' and holes', whose masses depend strongly on the functional and the U, and whose real carriers often hop as small polarons."}}, "run_times": {"this_property": ["r²SCAN+U single point with band energies, 8 runs (64 atoms, 96 k-points, spin-polarised): from 63 s (bands at 18 k-points) to 5.8 min (bands at 160 k-points) on 16 vCPUs (Intel Xeon), summing to 29 min.", "BoltzTraP2, band interpolation and Boltzmann transport (64 atoms, 5 bands, 226 irreducible k-points): 3 s on 4 vCPUs (AMD EPYC).", "Together these used 7.8 vCPU-hours."]}}